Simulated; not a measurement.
{"formula": "PdPt3Zn7", "space_group": "Cmcm", "property": "plasma frequency and Fermi velocity", "method": {"name": "r²SCAN", "program": "The DFT code and BoltzTraP2 26.3.1", "known_error": "In our tests on 28 metals, its plasma frequencies missed the measured ones by 13% in the median and were mostly too high, most of all in the magnets Fe and FeSn, at 1.7 and 2.6 times the measured."}, "notes": ["BoltzTraP2 interpolated the bands from 2136 irreducible k-points. The sums over the Fermi surface are at 300 K, without spin–orbit coupling. The plasma frequency is Drude's, unscreened. All electrons are taken to have one mean free path λ, which isn't calculated. Correlations that make electrons heavier are left out."], "values": {"plasma_frequency_eV": 4.97, "rms_fermi_velocity_1e5_m_per_s": 7.31, "resistivity_times_mean_free_path_1e-16_ohm_m2": 15.6, "lowest_plasma_frequency_eV": 4.65, "highest_plasma_frequency_eV": 5.42, "resistivity_times_mean_free_path_along_best_axis_1e-16_ohm_m2": 12.5, "resistivity_times_mean_free_path_along_worst_axis_1e-16_ohm_m2": 19.1}, "structure": {"cell": {"a": 2.8, "b": 21.867, "c": 10.659}, "sites": [["Pd", "4c", 0, 0.0896, 0.25], ["Pt", "4c", 0, 0.229, 0.25], ["Pt", "8f", 0, 0.0861, 0.5464], ["Zn", "4c", 0, 0.406, 0.25], ["Zn", "8f", 0, 0.2012, 0.607], ["Zn", "8f", 0, 0.3395, 0.5971], ["Zn", "8f", 0, 0.4861, 0.6171]], "relaxed_in": "r²SCAN", "starting_structure": "a calculated one from the Alexandria database"}, "ground_state": {"method": "r²SCAN", "program": "dft", "energy_above_hull_meV_per_atom": 46, "magnetic_order": "none"}, "notes_on_the_results": {"notes": ["The plasma frequency is 5.42 eV along a, 4.81 along c and 4.65 along b, with a root mean square of 4.97. On their own k-mesh, these sums have 0.26 states per eV and atom at the Fermi level.", "The resistivity times λ is 12.5 × 10⁻¹⁶ Ω m² along a, 16.6 along c and 19.1 along b, with a harmonic mean of 15.6."]}, "run_times": {"this_property": ["r²SCAN single point with band energies, 12 runs (22 atoms, 180 k-points): from 34 s (bands at 156 k-points) to 1.9 min (bands at 320 k-points) on 16 vCPUs, summing to 14 min.", "BoltzTraP2, band interpolation and Boltzmann transport, 5 runs (22 atoms, 14 bands): from 5 s (156 irreducible k-points) to 25 s (2,136 irreducible k-points) on 4 vCPUs (AMD EPYC), summing to 51 s.", "Together these used 3.7 vCPU-hours."]}}